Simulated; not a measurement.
{"formula": "Sc0.5Y0.5Al3", "space_group": "Pm-3m", "property": "random alloy", "of": {"alloy": "Sc1-xYxAl3", "x": 0.5}, "method": {"name": "r²SCAN on a special quasirandom cell of 64 atoms, at 0 K and without the entropy of mixing", "program": "The DFT code, and icet 4.0 for the arrangement", "known_error": "We have no test on such alloys, and in our tests on eight alloys of two metals, the mixing energy missed the measured or fitted one by 17 meV per atom on average, and by 48 in Cu–Au."}, "notes": ["Neither end member was found to have moments, and the cell was calculated without spin.", "The distances are means over each shared site's 12 nearest atoms.", "The formation energy is relative to hcp Sc (ferromagnetic in r²SCAN, unlike the real metal; the moments lower that metal by about 40 meV per Sc atom), hcp Y (ferromagnetic in r²SCAN, unlike the real metal; the moments lower that metal by about 40 meV per Y atom) and fcc Al."], "values": {"mixing_energy_meV_per_atom": 8.3, "interaction_parameter_eV_per_shared_site": 0.133, "formation_energy_eV_per_atom": -0.452, "density_g_per_cm3": 3.39, "volume_Å3_per_atom": 18.09, "volume_above_vegards_law_percent": 0.2, "mean_nearest_neighbour_distances_Å": {"Sc–Al": 2.92, "Y–Al": 2.98}}, "structure": {"cell": {"a": 4.167}, "sites": [[{"Sc": 0.5, "Y": 0.5}, "1a", 0, 0, 0], ["Al", "3c", 0, 0.5, 0.5]], "relaxed_in": "r²SCAN", "starting_structure": "one between the relaxed ScAl3 and YAl3, both begun in the structure of ScAl3, which is a calculated one from the Materials Project"}, "ground_state": {"method": "r²SCAN", "program": "dft", "energy_above_hull_meV_per_atom": 23}, "notes_on_the_results": {"notes": ["Among measured and predicted phases the hull is of ScAl3 (Pm-3m) and YAl3 (P6_3/mmc), and lies 15 meV per atom below the end members in this structure, from which the mixing energy is taken.", "The mixing energy takes the end members on the cell's own k-points, and would be 8.2 meV per atom with them on their usual meshes. In our tests on small cells of metals, the k-points left errors of up to 4 meV per atom in the mixing energy.", "The structure is the supercell's average, in ScAl3's symmetry, and the atoms lie up to 0.08 Å from its sites. A learned potential took the relaxation's first steps, and DFT finished it."]}, "run_times": {"this_property": ["r²SCAN single point, 8 runs (4 atoms): from 3 s (500 k-points, spin-polarised, light settings) to 10 s (128 k-points, spin-polarised) on 4 vCPUs, summing to 48 s.", "r²SCAN single point (64 atoms, 108 k-points): 3.1 min on 16 vCPUs (AMD EPYC).", "r²SCAN relaxation, 4 runs (4 atoms, 4 steps): from 4 s (9×9×9 k-mesh) to 11 s (2,916 k-points) on 4 vCPUs, summing to 32 s.", "r²SCAN relaxation (64 atoms, 60 k-points, 4 steps): 2.6 min on 16 vCPUs (AMD EPYC).", "r²SCAN single point with band energies, 2 runs (4 atoms): 4 s (686 k-points, bands at 140 k-points) and 10 s (9×9×9 k-mesh, bands at 118 k-points) on 4 vCPUs.", "The learned potential PET-MAD, first guess at the structure, which DFT may not use (4 atoms): 12 s on 4 vCPUs (AMD EPYC).", "The learned potential PET-MAD, relaxations of the shaken end members, with the choice of their supercell (64 atoms): 27 s on 4 vCPUs (Intel Xeon).", "icet and the learned potential PET-MAD, search for a special quasirandom structure, and its relaxation to start DFT from (64 atoms): 22 s on 4 vCPUs (Intel Xeon).", "Together these used 1.7 vCPU-hours.", "Its runs, timed or not, include those on its pure end members."]}}